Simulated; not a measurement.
{"formula": "LiAc2PtO6", "space_group": "P2_1/c", "property": "relaxed structure and formation energy", "method": {"name": "r²SCAN", "program": "our DFT code", "known_error": "On oxides and halides in our tests, it missed measured formation enthalpies by 0.07 eV per atom and volumes by 1% on average."}, "notes": ["A learned potential took the relaxation's first steps, and DFT finished it. No distortion of lower symmetry was looked for, except any that an order of spins or orbitals brings, so the crystal may be unstable against one.", "The values with spin–orbit coupling rest on a further run, with no atom moved and the spins started along c. All the others leave it out. In our tests on six compounds, our DFT code and VASP differed by 0.01 eV per atom on average in the coupling's effect on the formation energy.", "The hull is built from a list of measured and predicted phases of these elements, in the same method. Most of those were relaxed by a learned potential and then loosely by DFT, which in a few left the potential's cell as it was.", "In our tests the cohesive energies of 22 transition metals missed by 0.4 eV per atom on average, and a compound carries its elements' errors in proportion.", "The states at the Fermi level are averaged over about 0.1 eV.", "A label such as O1 counts that element's sites, in the structure's order.", "The formation energy is relative to bcc Li, fcc Pt, fcc Ac and O₂ molecules.", "Our list of phases has no other structure of this formula, so none was compared.", "Actinium has no stable isotope, so this crystal is radioactive.", "Without a U, r²SCAN can turn an insulating oxide or halide with moments into a metal.", "The magnetic orders were compared without spin–orbit coupling, which is strong on Pt, and can change which is lowest.", "r²SCAN can give a metal moments that are too large, or that the real one lacks, and can choose the wrong order."], "structure": {"cell": {"a": 5.709, "b": 5.607, "c": 9.785, "beta": 125.68}, "sites": [["Li", "2a", 0, 0, 0], ["Pt", "2d", 0.5, 0, 0.5], ["Ac", "4e", 0.2472, 0.0096, 0.7489], ["O", "4e", 0.2141, 0.2341, 0.4699], ["O", "4e", 0.2373, 0.7433, 0.4706], ["O", "4e", 0.3102, 0.0017, 0.2549]], "relaxed_in": "r²SCAN", "before_relaxation": {"source": "a calculated one from the Alexandria database", "space_group": "P2_1/c", "cell": {"a": 5.731, "b": 5.747, "c": 9.904, "beta": 125.35}, "sites": [["Li", "2a", 0, 0, 0], ["Pt", "2d", 0.5, 0, 0.5], ["Ac", "4e", 0.2437, 0.0372, 0.7492], ["O", "4e", 0.1862, 0.2092, 0.4639], ["O", "4e", 0.2575, 0.7214, 0.4647], ["O", "4e", 0.3213, 0.0114, 0.2554]]}}, "values": {"formation_energy_eV_per_atom": -2.476, "energy_above_hull_meV_per_atom": 0, "cohesive_energy_eV_per_atom": 5.61, "band_gap_eV": 0.0, "states_at_fermi_level_per_eV_per_atom": 0.52, "unenhanced_sommerfeld_coefficient_mJ_per_K2_per_mol_of_atoms": 1.22, "density_g_per_cm3": 9.82, "volume_Å3_per_atom": 12.72, "magnetic_order": "ferromagnetic", "kind_of_order_is_decided_in_this_method": true, "net_moment_μB_per_formula_unit": 1.0, "formation_energy_with_spin_orbit_eV_per_atom": -2.487, "band_gap_with_spin_orbit_eV": 0.0, "states_at_fermi_level_with_spin_orbit_per_eV_per_atom": 0.52, "dimensions_of_bonding": 3, "is_polar": false, "nearest_neighbours_Å": {"Pt–O": 1.97, "Li–O": 2.05, "Ac–O": 2.55}, "neighbours": {"Li": "6 O (4 at 2.05 and 2 at 2.06 Å) [LiO₆ octahedron]", "Pt": "6 O (4 at 1.97 and 2 at 1.98 Å) [PtO₆ octahedron]", "Ac": "12 O at 2.55 to 3.16 Å [AcO₁₂ cuboctahedron]", "O1": "1 Pt at 1.98 Å, 1 Li at 2.05 Å and 4 Ac at 2.61 to 3.09 Å", "O2": "1 Pt at 1.97 Å, 1 Li at 2.06 Å and 4 Ac at 2.62 to 3.08 Å", "O3": "1 Pt at 1.97 Å, 1 Li at 2.05 Å and 3 Ac (1 at 2.55, 1 at 2.76 and 1 at 2.89 Å)"}, "shortest_distances_of_other_pairs_Å": {"Li–Ac": 3.39, "Pt–Ac": 3.4, "Ac–Ac": 3.96, "Li–Pt": 3.97}, "lowest_mixture_of_other_formulas": [{"formula": "Ac5Pt2O12", "space_group": "C2/m", "share_of_atoms": 0.475, "formation_energy_eV_per_atom": -2.675, "structure_is_from": "Alexandria"}, {"formula": "Li2PtO3", "space_group": "C2", "share_of_atoms": 0.3, "formation_energy_eV_per_atom": -1.495, "structure_is_from": "the Materials Project"}, {"formula": "Ac2O2(O2)", "space_group": "C2/m", "share_of_atoms": 0.225, "formation_energy_eV_per_atom": -3.087, "structure_is_by_analogy": true}], "energy_above_that_mixture_meV_per_atom": -63}, "notes_on_the_results": {"notes": ["Through its 6 O, Li shares faces with 8 Ac, and corners with 6 Pt. Through its 6 O, Pt shares faces with 8 Ac, and corners with 6 Li. Through its 12 O, Ac shares faces with 4 Li, 4 Pt and 6 Ac, and corners with 12 Ac.", "Spin–orbit coupling takes its largest spin moment from 0.33 to 0.22 μB."]}, "run_times": {"relaxation_and_ground_state": ["The learned potential PET-MAD, first guess at the structure, which DFT may not use (20 atoms): 14 s on 4 vCPUs (AMD EPYC).", "Our DFT code, r²SCAN single point (20 atoms, 36 k-points, spin-polarised): 2.1 min on 4 vCPUs (Intel Xeon).", "Our DFT code, r²SCAN single point, 15 runs: from 15 s (20 atoms, 120 k-points, light settings) to 5.8 min (80 atoms, 30 k-points, spin-polarised, light settings) on 16 vCPUs, summing to 23 min.", "Our DFT code, r²SCAN relaxation, 10 runs (spin-polarised): from 4.1 min (20 atoms, 350 k-points, 3 steps) to 48 min (40 atoms, 80 k-points, 20 steps) on 16 vCPUs, summing to 3.5 h.", "Our DFT code, r²SCAN single point with band energies, 2 runs (20 atoms, 480 k-points, spin-polarised): 3.1 min (bands at 10 k-points) and 4.6 min (bands at 226 k-points) on 16 vCPUs (Intel Xeon).", "Our DFT code, r²SCAN single point with density of states (20 atoms, 80 k-points, 640-point k-mesh for the density of states, spin-polarised): 1.8 min on 16 vCPUs (Intel Xeon).", "Our DFT code, r²SCAN+SOC single point with density of states (20 atoms, 80 k-points, 640-point k-mesh for the density of states): 12 min on 16 vCPUs (Intel Xeon).", "Together these used 68 vCPU-hours."]}}